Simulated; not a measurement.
{"formula": "BaFeO3", "space_group": "Pm-3m", "property": "band gap", "method": {"name": "HSE06, without phonons or spin–orbit coupling", "program": "dft", "known_error": "In our tests HSE06 and r²SCAN disagreed on which magnets are half-metals, as on Co₂MnSi and Co₂FeSi, and we have no test of one spin's gap against measurement."}, "notes": ["HSE06 exaggerates a metal's splitting of the spins, and can make a half-metal of one that really has no such gap, or no moments.", "The calculation keeps the crystal's symmetry, so it could miss a gap that needs orbitals or charges to order, or atoms to pair.", "The remaining notes are on the crystal's structure and ground state.", "r²SCAN+U can choose the wrong magnetic order, or give one to a crystal that really has none."], "caution": "The crystal's structure or ground state is in some doubt; see the notes after the results.", "values": {"band_gap_eV": 0.0, "gap_of_one_spin_eV": 1.94, "sizes_of_the_largest_moments_within_atomic_spheres_μB": {"Fe": 3.62}}, "structure": {"cell": {"a": 3.962}, "sites": [["Ba", "1a", 0, 0, 0], ["Fe", "1b", 0.5, 0.5, 0.5], ["O", "3c", 0, 0.5, 0.5]], "relaxed_in": "r²SCAN+U (U = 2.5 eV on Fe)", "starting_structure": "a calculated one from the Materials Project"}, "ground_state": {"method": "r²SCAN+U", "program": "dft", "energy_above_hull_meV_per_atom": 48, "band_gap_eV": 0.0, "magnetic_order": "ferromagnetic"}, "notes_on_the_results": {"notes": ["It is a half-metal in HSE06: the minority spin has a gap of 1.94 eV, with the Fermi level about 0.5 eV above the gap's lower edge.", "In r²SCAN+U it is a half-metal too.", "The remaining notes are on the crystal's structure and ground state.", "The crystal lies 48 meV per atom above another structure of this formula, in space group R3m.", "The Fe ions lie on a symmetry axis and, by a rough count from the net moment, may have their d level partly filled, and no run started from a Jahn–Teller distortion that alternates from ion to ion. So r²SCAN+U could have missed a gap that needs such a distortion, or an order of the orbitals or charges.", "The crystal comes out as a metal with its U, which suits insulators: a U favours moments, and an order of charges or orbitals that would open a gap can be missed."]}, "run_times": {"this_property": ["HSE06 single point with band energies, 2 runs (5 atoms, 256 k-points, bands at 3 k-points, spin-polarised): 41 to 70 s each on 16 vCPUs (AMD EPYC).", "PBEsol+U single point, 6 runs (5 atoms, 54 k-points, spin-polarised): 4 to 5 s each on 4 vCPUs (AMD EPYC), summing to 27 s.", "PBEsol+U search for the lowest filling of the orbitals (5 atoms, 54 k-points, spin-polarised, light settings): 2 s on 4 vCPUs (AMD EPYC).", "Together these used 32 vCPU-minutes."]}}